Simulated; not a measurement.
{"formula": "BaRh4Bi12", "space_group": "Im-3", "property": "electric field gradients and quadrupole couplings", "method": {"name": "r²SCAN+rVV10", "program": "dft", "known_error": "In our tests on 74 crystals, 83 quadrupole couplings of various elements lay typically 10% from the measured ones, and within 25% four times in five, though small ones can be far off."}, "notes": ["The gradients are for atoms at rest. Vzz is the tensor's principal value of largest size. A coupling is the size of eQVzz/h, for the isotope's tabulated quadrupole moment Q (Stone, IAEA, INDC(NDS)-0833, 2021, and for Bi arXiv:2503.19488). The gradients are calculated with harder PAW data than usual, which can change the gradients at elements other than Bi by about a tenth.", "Spin–orbit coupling is left out, which can move the gradients at and beside Bi. In our tests it moved some heavy elements' by next to nothing, and Bi's in Bi₂Se₃ by over half."], "caution": "Some of these results are doubtful; see the notes after them.", "values": {"sites": {"Ba": {"Vzz_1e21_V_per_m2": 0.0}, "Rh": {"Vzz_1e21_V_per_m2": null}, "Bi": {"Vzz_1e21_V_per_m2": -29.2, "asymmetry": 0.24, "Vzz_axis": "along ⟨100⟩", "isotope": "209Bi", "quadrupole_coupling_size_MHz": 298, "highest_NQR_line_MHz": 49.4}}}, "structure": {"cell": {"a": 9.754}, "sites": [["Ba", "2a", 0, 0, 0], ["Rh", "8c", 0.25, 0.25, 0.25], ["Bi", "24g", 0, 0.1604, 0.339]], "relaxed_in": "r²SCAN+rVV10", "starting_structure": "a calculated one from the Alexandria database"}, "ground_state": {"method": "r²SCAN+rVV10", "program": "dft", "energy_above_hull_meV_per_atom": 0, "magnetic_order": "none"}, "notes_on_the_results": {"notes": ["In 10²¹ V/m², Vzz comes out as −0.44 (asymmetry 0.00) at Rh. That isn't given as a value, since it changes much with the k-points.", "By Löwdin's projections, Bi's p orbital along the axis of Vzz holds 1.12 electrons, and the two across it 1.02 each on average. These counts move charge from anions to cations, so they compare only between sites with like neighbours, and to about 0.03 electron. In our tests an imbalance of under 0.2 electron followed the gradient poorly."]}, "run_times": {"this_property": ["r²SCAN+rVV10 single point with electric field gradients, 2 runs (17 atoms, 800 eV cutoff): 33 s (6×6×6 k-mesh) and 36 s (8×8×8 k-mesh) on 16 vCPUs (AMD EPYC).", "r²SCAN+rVV10 single point (17 atoms, 6×6×6 k-mesh): 16 s on 16 vCPUs (AMD EPYC).", "Together these used 23 vCPU-minutes."]}}